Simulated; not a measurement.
{"formula": "Ti5Ge4", "space_group": "Pnma", "property": "Raman spectrum", "method": {"name": "harmonic modes at Γ, from force constants by perturbation theory in r²SCAN", "program": "The DFT code, with our own scripts for the modes and their symmetries", "known_error": "In our tests on 8 metals, half of 23 measured Raman lines were met within 2.1%, but three were 13 to 15% off."}, "notes": ["Only a few kinds of bond are examined in naming a mode's motion, so it may also stretch others.", "The lines' areas aren't calculated.", "The k-points can move a metal's low modes far: in our tests a denser mesh raised one by half in one metal, and made a large imaginary one real in another."], "caution": "Some of these results are doubtful; see the notes after them.", "values": {"lines_allowed_by_symmetry": 54, "strongest_line_cm-1": null, "strongest_line_percent_of_area": null, "strongest_line_efficiency_1e-9_per_cm_per_sr": null, "total_efficiency_1e-9_per_cm_per_sr": null, "lines": [{"frequency_cm-1": 73, "symmetry": "Ag", "kinetic_energy_and_motion": "Ge 58%, Ti 42%"}, {"frequency_cm-1": 95, "symmetry": "B2g", "kinetic_energy_and_motion": "Ge 60%, Ti 40%"}, {"frequency_cm-1": 101, "symmetry": "B2g", "kinetic_energy_and_motion": "Ge 54%, Ti 46%"}, {"frequency_cm-1": 104, "symmetry": "B1g", "kinetic_energy_and_motion": "Ge 61%, Ti 39%"}, {"frequency_cm-1": 108, "symmetry": "B3g", "kinetic_energy_and_motion": "Ge 54%, Ti 46%"}, {"frequency_cm-1": 115, "symmetry": "B3g", "kinetic_energy_and_motion": "Ge 62%, Ti 38%"}, {"frequency_cm-1": 126, "symmetry": "Ag", "kinetic_energy_and_motion": "Ge 63%, Ti 37%"}, {"frequency_cm-1": 127, "symmetry": "B1g", "kinetic_energy_and_motion": "Ge 70%, Ti 30%"}, {"frequency_cm-1": 129, "symmetry": "B3g", "kinetic_energy_and_motion": "Ge 68%, Ti 32%"}, {"frequency_cm-1": 136, "symmetry": "Ag", "kinetic_energy_and_motion": "Ge 74%, Ti 26%"}, {"frequency_cm-1": 138, "symmetry": "B2g", "kinetic_energy_and_motion": "Ge 74%, Ti 26%"}, {"frequency_cm-1": 144, "symmetry": "B1g", "kinetic_energy_and_motion": "Ge 71%, Ti 29%"}, {"frequency_cm-1": 145, "symmetry": "Ag", "kinetic_energy_and_motion": "Ge 70%, Ti 30%"}, {"frequency_cm-1": 151, "symmetry": "B2g", "kinetic_energy_and_motion": "Ge 63%, Ti 37%"}, {"frequency_cm-1": 159, "symmetry": "B3g", "kinetic_energy_and_motion": "Ge 70%, Ti 30%"}, {"frequency_cm-1": 160, "symmetry": "B1g", "kinetic_energy_and_motion": "Ge 69%, Ti 31%"}, {"frequency_cm-1": 161, "symmetry": "Ag", "kinetic_energy_and_motion": "Ge 65%, Ti 35%"}, {"frequency_cm-1": 175, "symmetry": "B2g", "kinetic_energy_and_motion": "Ge 55%, Ti 45%"}, {"frequency_cm-1": 175, "symmetry": "B3g", "kinetic_energy_and_motion": "Ge 58%, Ti 42%"}, {"frequency_cm-1": 177, "symmetry": "B1g", "kinetic_energy_and_motion": "Ge 67%, Ti 33%"}, {"frequency_cm-1": 182, "symmetry": "Ag", "kinetic_energy_and_motion": "Ti 70%, Ge 30%"}, {"frequency_cm-1": 188, "symmetry": "B2g", "kinetic_energy_and_motion": "Ti 58%, Ge 42%"}, {"frequency_cm-1": 193, "symmetry": "B1g", "kinetic_energy_and_motion": "Ti 74%, Ge 26%; stretches Ti–Ge"}, {"frequency_cm-1": 198, "symmetry": "B3g", "kinetic_energy_and_motion": "Ti 75%, Ge 25%; stretches Ti–Ge"}, {"frequency_cm-1": 199, "symmetry": "B2g", "kinetic_energy_and_motion": "Ge 74%, Ti 26%"}, {"frequency_cm-1": 200, "symmetry": "Ag", "kinetic_energy_and_motion": "Ge 53%, Ti 47%"}, {"frequency_cm-1": 215, "symmetry": "B2g", "kinetic_energy_and_motion": "Ti 61%, Ge 39%"}, {"frequency_cm-1": 218, "symmetry": "Ag", "kinetic_energy_and_motion": "Ge 55%, Ti 45%; stretches Ti–Ge"}, {"frequency_cm-1": 219, "symmetry": "B1g", "kinetic_energy_and_motion": "Ti 88%; stretches Ti–Ge"}, {"frequency_cm-1": 222, "symmetry": "Ag", "kinetic_energy_and_motion": "Ge 69%, Ti 31%"}, {"frequency_cm-1": 225, "symmetry": "B3g", "kinetic_energy_and_motion": "Ti 63%, Ge 37%; stretches Ti–Ge"}, {"frequency_cm-1": 230, "symmetry": "Ag", "kinetic_energy_and_motion": "Ti 73%, Ge 27%; stretches Ti–Ge"}, {"frequency_cm-1": 236, "symmetry": "B2g", "kinetic_energy_and_motion": "Ti 59%, Ge 41%; stretches Ti–Ge"}, {"frequency_cm-1": 238, "symmetry": "B3g", "kinetic_energy_and_motion": "Ti 94%"}, {"frequency_cm-1": 243, "symmetry": "B1g", "kinetic_energy_and_motion": "Ti 78%, Ge 22%"}, {"frequency_cm-1": 244, "symmetry": "B1g", "kinetic_energy_and_motion": "Ti 84%, Ge 16%"}, {"frequency_cm-1": 253, "symmetry": "B3g", "kinetic_energy_and_motion": "Ti 65%, Ge 35%; stretches Ti–Ge"}, {"frequency_cm-1": 261, "symmetry": "B2g", "kinetic_energy_and_motion": "Ti 75%, Ge 25%; stretches Ti–Ge"}, {"frequency_cm-1": 262, "symmetry": "B2g", "kinetic_energy_and_motion": "Ge 63%, Ti 37%; stretches Ti–Ge"}, {"frequency_cm-1": 264, "symmetry": "B1g", "kinetic_energy_and_motion": "Ti 73%, Ge 27%; stretches Ti–Ge"}, {"frequency_cm-1": 272, "symmetry": "Ag", "kinetic_energy_and_motion": "Ti 86%"}, {"frequency_cm-1": 277, "symmetry": "B3g", "kinetic_energy_and_motion": "Ti 62%, Ge 38%; stretches Ti–Ge"}, {"frequency_cm-1": 284, "symmetry": "B2g", "kinetic_energy_and_motion": "Ti 62%, Ge 38%; stretches Ti–Ge"}, {"frequency_cm-1": 286, "symmetry": "B3g", "kinetic_energy_and_motion": "Ti 90%; stretches Ti–Ge"}, {"frequency_cm-1": 286, "symmetry": "B1g", "kinetic_energy_and_motion": "Ti 77%, Ge 23%; stretches Ti–Ge"}, {"frequency_cm-1": 292, "symmetry": "Ag", "kinetic_energy_and_motion": "Ti 79%, Ge 21%; stretches Ti–Ge"}, {"frequency_cm-1": 300, "symmetry": "Ag", "kinetic_energy_and_motion": "Ti 56%, Ge 44%; stretches Ti–Ge"}, {"frequency_cm-1": 303, "symmetry": "B2g", "kinetic_energy_and_motion": "Ti 90%"}, {"frequency_cm-1": 319, "symmetry": "B2g", "kinetic_energy_and_motion": "Ti 73%, Ge 27%; stretches Ti–Ge"}, {"frequency_cm-1": 321, "symmetry": "B3g", "kinetic_energy_and_motion": "Ti 63%, Ge 37%; stretches Ti–Ge"}, {"frequency_cm-1": 330, "symmetry": "Ag", "kinetic_energy_and_motion": "Ti 73%, Ge 27%; stretches Ti–Ge"}, {"frequency_cm-1": 331, "symmetry": "B1g", "kinetic_energy_and_motion": "Ti 65%, Ge 35%; stretches Ti–Ge"}, {"frequency_cm-1": 338, "symmetry": "Ag", "kinetic_energy_and_motion": "Ti 68%, Ge 32%; stretches Ti–Ge"}, {"frequency_cm-1": 352, "symmetry": "B2g", "kinetic_energy_and_motion": "Ti 65%, Ge 35%; stretches Ti–Ge"}], "optical_modes_by_where_symmetry_allows_them": {"Raman": "15Ag + 12B1g + 15B2g + 12B3g", "infrared": "14B1u + 11B2u + 14B3u", "neither Raman nor infrared": "12Au"}}, "structure": {"cell": {"a": 6.651, "b": 12.793, "c": 6.757}, "sites": [["Ti", "4c", 0.1746, 0.25, 0.0033], ["Ti", "8d", 0.0142, 0.094, 0.6783], ["Ti", "8d", 0.1484, 0.6256, 0.8338], ["Ge", "4c", 0.0476, 0.25, 0.3887], ["Ge", "4c", 0.3182, 0.25, 0.6511], ["Ge", "8d", 0.1936, 0.0396, 0.037]], "relaxed_in": "r²SCAN", "starting_structure": "a calculated one from the Materials Project"}, "ground_state": {"method": "r²SCAN", "program": "dft", "energy_above_hull_meV_per_atom": 0, "magnetic_order": "none"}, "notes_on_the_results": {"notes": ["In r²SCAN the crystal has no gap, so any laser would be in resonance.", "A separate calculation of its harmonic spectrum, by frozen waves, found no imaginary mode at its own wavevectors."]}, "run_times": {"this_property": ["r²SCAN DFPT Γ-point phonons with their ground state (36 atoms, 180 k-points): 2.3 h on 32 vCPUs (AMD EPYC)."]}}